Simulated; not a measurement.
{"title": "A matched pair for the selective deposition of Mo: MoO₂Cl₂, with AcOH as the inhibitor, on Pt(111) and on HfO₂", "precursor": "MoO₂Cl₂ [dichlorodioxomolybdenum]", "inhibitor": "AcOH [acetic acid]", "co-reactant": "H₂ [hydrogen]", "series": ["Selective deposition: MoO₂Cl₂ [dichlorodioxomolybdenum], after AcOH [acetic acid], on two surfaces. The first is each member in turn, and the second is amorphous HfO₂ with 6.7 OH per nm²", "Selective deposition: MoO₂Cl₂ [dichlorodioxomolybdenum], after each inhibitor, on two surfaces. The first is bare Pt(111), and the second is amorphous HfO₂ with 6.7 OH per nm²"], "method": "Plane-wave PAW DFT, on periodic slabs. Learned potentials quenched any glass and proposed the poses and paths, and r²SCAN+rVV10 refined the lowest, so it gives the structures, bond lengths and charges. The other functionals' energies are single points on those structures, with hybrids only where the slab has a gap. A lower pose or path may exist, and only a few sorts of first reaction were searched. On a layer those were up to three sorts at what is left of the surface, and one attack on the inhibitor.", "known_errors": "Such calculations failed our test of whether they predict a measured selectivity. A kinetic rule, which we fixed beforehand, turned their energies into a call of growth on one surface, on the other, or with no selectivity. It was right for 22 of 50 published cases (44%), where always saying “no selectivity” is right for 25. Of the 25 selective cases it got 6 and had 3 backwards, and it called 9 of the other 25 selective. Where all the functionals agreed it was right for 19 of 38. On 24 further cases it got 11, as does that same guess. This tests the slabs, the energies and that rule together, and says nothing of any one energy's accuracy. The simpler comparisons of rates that are given here weren't tested themselves, and neither they nor the methods' agreement should be read as a forecast of whether or where a film grows. Each surface is one small, ideal patch, which is taken to stay as it is. A rate is that of the most reactive site that was found, however scarce, so a face with few such sites can seem as reactive as one with many. Steps, grain boundaries, dirt, later reactions, the precursor's decomposition in the gas and the growth of nuclei are left out, so a ratio of first steps' rates isn't a film's selectivity. This method's transition states missed our check against measurements: r²SCAN+rVV10 put 18 of 19, mostly of small molecules on silicon and metals, lower against the gas than experiments do, and was off by 0.38 eV on average (76% of their mean size, or 3.7 decades in a rate at 250 °C), and rev-vdW-DF2 by 0.30 eV (59%). A second check judged r²SCAN+rVV10's mean errors by pass marks that we fixed beforehand. Its measurements are mostly of small molecules, and its desorptions mostly of weakly bound ones, near 200 K. The 55 free-energy barriers to desorption from metals were 22% off, mostly too high, which passes, but is no better than guessing one value for all (rev-vdW-DF2 was 30% off, mostly too low, and misses). Without Au and Ag r²SCAN+rVV10's error is 32%, which would miss. The 31 on bare oxides and graphite were 18% off, which passes (rev-vdW-DF2 was 29% off, and misses). The 20 prefactors of desorption were 1.5 decades off, mostly too high, which only just passes, but is no better than guessing one value for all. The 16 free-energy barriers to a first reaction on metals were 26% off, mostly too low, which misses (rev-vdW-DF2 was 26% off, mostly too low, and misses). The 14 free-energy barriers to a layer's decomposition on metals were 51% off, mostly too high, which misses, and is no better than guessing one value for all (rev-vdW-DF2 was 50% off, and misses). The worst was four times too high, in a perfect layer that left its fragments no free site, and 3 more layers gave no value. The 10 chances that a precursor reacts at a collision were 4.2 decades off, too high in 8, which misses, and is no better than guessing one value for all (rev-vdW-DF2 was 4.0 decades off, too high in 8, and misses). About half of those references are our estimates from the dose that saturates a face, whereas the calculation is for its best site. The 12 chances that H₂ or CH₄ reacts at a collision with a metal were 1.6 decades off, too high in 12, which passes (rev-vdW-DF2 was 1.0 decades off, too high in 10, and passes). The 43 full layers' densities were 27% off, which misses. On metals the outcome was right for 42 of 43 molecules that react on heating, and 18 of 27 that leave whole, which misses. Another 5 of its slowest cases hadn't ended. No rate was checked for a precursor of Mo, Ru or Hf, on a native oxide, or for any precursor on a layer.", "definitions": "Energies are electronic ones, in eV, with no zero-point term. A binding energy, a top and a reaction energy count from the surface and the molecule apart, and are negative where they lie lower. A reaction's top is its highest saddle, or what stands in for one, and its products may lie higher still. Its barrier is that top above the whole molecule's bound state, as it's given. No barrier was searched between that state and the gas or a path's start, so the desorption barrier is taken as the binding's size. A reaction's values are those of the site where its path was followed, and its product may lie lower at another. A table of the fastest reaction's rates takes each method's own fastest at each temperature. But on a layer each reaction's way in from the gas was followed too, and gives the top where it's the harder step. A layer's loss counts from the intact layer, with any co-reactant apart. It's that of one of the better-held molecules, so a weaker one may go sooner, and the last ones later. A method that has no value for it is given r²SCAN+rVV10's in the fates. Those and the uptakes are a freshly dosed layer's, before any co-reactant. A star marks what is bound to the surface, and ·H a molecule or ligand that has taken up a hydrogen.", "rates": {"about": "Rates are by transition-state theory, from each named method's energies on r²SCAN+rVV10's structures, with a value for each temperature. The spread is the range of the methods' logarithms. rev-vdW-DF2 and optB88-vdW are close kin, so their agreement shows little. Gases are ideal, with their translation, rigid rotation, symmetry number and spin. Calculated vibrations are r²SCAN+rVV10's harmonic ones, of the whole molecule and of the surface's light atoms that it engages. A small imaginary one counts as real, and any under 50 cm⁻¹ is raised to that. Vibrations from the clean face are r²SCAN+rVV10's harmonic ones for the same sort of state without the inhibitor, so they leave out any entropy that crowding takes. Estimated vibrations come from a rule of ours, which turns a gas's rigid motions into soft vibrations and is fitted to calculated ones, so their prefactors are only typical ones. On 919 calculated states, most of them outside that fit, it misses the free energy's thermal part by 12% on average (about 13-fold in a rate at 280 °C), and by far more with bulky ligands, so it's shifted to match a like calculated state where there is one. Every site is taken to cover 0.2 nm², to match the calculated one, to ignore its neighbours and to trap each molecule that strikes it while it's empty. Desorption follows from that by detailed balance. “At once” marks a constant over kT/h, about 10¹³ s⁻¹, where this theory fails and no spread is given. A reaction's rate is how fast an unreacted site is converted for good, if that were its only reaction. A product can fall back until its by-product leaves, or until a further step uses it up, which is assumed to take a second. Only the time that a site spends unreacted is counted, so a rate can exceed that step's. A reaction with no barrier, whose product lies below the bound molecule, is taken straight from the gas, with no wait as that molecule, so its rate is an upper limit. A layer's group that leaves as a molecule counts as lost only once it's in the gas. An H atom that splits off an arriving molecule on a metal is assumed not to return. The rate includes the wait for a molecule, so it can't exceed the collisions, and methods that all reach that limit may still differ on the barrier. Tunnelling, other conformers and a weakly bound molecule's free gliding are left out, so the spread isn't the whole error. These are single steps on an ideal face, and not rates of growth.", "celsius": [250, 400, 550], "pressures_Pa": {"precursor": 10, "inhibitor": 100, "co-reactant": 100}}, "surfaces": {"Pt(111)": {"is": "bare Pt(111)", "work_function_eV": {"r²SCAN+rVV10": 5.82}}, "HfO₂": {"is": "amorphous HfO₂ with 6.7 OH per nm²", "note": "This is one patch of 1.2 nm² of one glass, whose sites differ from each other and from other patches'.", "slab's_band_edges_from_the_vacuum_eV": {"r²SCAN+rVV10": {"highest_filled": -5.69, "lowest_empty": -1.4}, "HSE06-D3(BJ)": {"highest_filled": -6.39, "lowest_empty": -1.07}}}}, "precursor_on_the_clean_surfaces": {"Pt(111)": {"cell": "1.07 nm², 64 atoms before the gas, 3×3 k-points and 570 eV", "doubts": ["Some of these results are doubtful; see the notes after them."], "whole_molecule": {"held_by": "3 bonds between its Mo and the face's Pt, 2 bonds between its Cl and the face's Pt and 1 bond between its O and the face's Pt", "shortest_distances_Å": {"its Mo to the face's Pt": 2.48, "its Cl to the face's Pt": 2.33, "its O to the face's Pt": 2.1}, "its_most_stretched_bond": "Mo–Cl, by 22%", "bader_charge_of_the_bound_molecule_e": -0.21, "binding_energy_eV": {"r²SCAN+rVV10": -1.71, "rev-vdW-DF2": -1.19, "optB88-vdW": -1.2, "spread": "0.52 eV (30%)"}, "vibrations": "calculated", "desorption": {"log10_prefactor_per_second_at_400_C": 17.3, "log10_rate_constant_per_second": {"r²SCAN+rVV10": [2.1, 7.7], "rev-vdW-DF2": [7.1, 9.4, 10.8], "optB88-vdW": [7.0, 9.3, 10.8]}}}, "fastest_reaction_by_r²SCAN+rVV10_at_400_C": {"equation": "MoO₂Cl₂ → MoO₂Cl* + Cl*", "doubts": ["Some of these results are doubtful; see the notes after them."], "sort": "scission of its Mo–Cl bond", "lengths_at_its_top_Å": {"Mo–Cl, parting": 3.73}, "bader_charge_of_the_gas's_atoms_at_its_end_e": -0.18, "reaction_energy_eV": {"r²SCAN+rVV10": -1.91, "rev-vdW-DF2": -1.33, "optB88-vdW": -1.3, "spread": "0.61 eV (32%)"}, "vibrations": "calculated", "log10_prefactor_per_second_at_400_C": 13.2, "notes_on_the_results": {"doubts": ["By r²SCAN+rVV10 at 400 °C its product mostly falls back, so its rate rests on the assumed further step, and would be higher if that is quicker, as when its parts move apart on the metal or one of them desorbs.", "Another proposed path, which might be lower, came to nothing in DFT.", "One of its bonds parts where no saddle was located, so its saddle is that of another stage."]}}, "notes_on_the_results": {"doubts": ["The bound molecule has a bond far longer than in the gas (Mo–Cl, by 22%), so it's only loosely called whole.", "The program warned of the electronic state or energy of the bound molecule (unconfirmed nonmagnetic state)."]}}, "HfO₂": {"cell": "1.19 nm², 105 atoms before the gas, 1×1 k-points and 540 eV", "doubts": ["Some of these results are doubtful; see the notes after them."], "whole_molecule": {"held_by": "2 bonds between its Mo and the face's O, 1 bond between its O and the face's Hf, 1 hydrogen bond between its Cl and the face's H and 1 hydrogen bond between its O and the face's H", "shortest_distances_Å": {"its Mo to the face's O": 2.07, "its O to the face's Hf": 2.21, "its Cl to the face's H": 2.14}, "its_most_stretched_bond": "Mo–Cl, by 9%", "bader_charge_of_the_bound_molecule_e": -0.22, "binding_energy_eV": {"r²SCAN+rVV10": -1.92, "rev-vdW-DF2": -1.5, "optB88-vdW": -1.7, "HSE06-D3(BJ)": -1.88, "ωB97M-V": -1.86, "spread": "0.42 eV (22%)"}, "vibrations": "calculated", "desorption": {"log10_prefactor_per_second_at_400_C": 18.1, "log10_rate_constant_per_second": {"r²SCAN+rVV10": [0.8, 4.7, 7.1], "rev-vdW-DF2": [4.8, 7.8, 9.7], "optB88-vdW": [3.0, 6.4, 8.5], "HSE06-D3(BJ)": [1.3, 5.0, 7.4], "ωB97M-V": [1.4, 5.1, 7.5], "spread": [4.0, 3.1, 2.6]}}}, "fastest_reaction_by_r²SCAN+rVV10_at_400_C": {"equation": "O–H* + MoO₂Cl₂ → O–MoO₂Cl* + HCl", "doubts": ["Some of these results are doubtful; see the notes after them."], "sort": "exchange of its Cl with the face's O–H", "lengths_at_its_top_Å": {"O–H, parting": 1.37, "H–Cl, forming": 1.44, "Mo–O, forming": 1.89}, "reaction_energy_with_the_by_product_in_the_gas_eV": {"r²SCAN+rVV10": -1.02, "rev-vdW-DF2": -0.77, "optB88-vdW": -0.89, "HSE06-D3(BJ)": -1.1, "ωB97M-V": -1.01, "spread": "0.33 eV (32%)"}, "the_same_with_the_product_settled_to_a_lower_form_which_the_rates_do_not_use_eV": {"r²SCAN+rVV10": -1.22, "rev-vdW-DF2": -0.93, "optB88-vdW": -1.05, "HSE06-D3(BJ)": -1.31, "ωB97M-V": -1.21, "spread": "0.38 eV (31%)"}, "desorption_barrier_of_the_by_product_eV": {"r²SCAN+rVV10": 0.36, "rev-vdW-DF2": 0.33, "optB88-vdW": 0.36, "HSE06-D3(BJ)": 0.38, "ωB97M-V": 0.28, "spread": "0.10 eV (28%)"}, "vibrations": "calculated", "log10_prefactor_per_second_at_400_C": 12.4, "notes_on_the_results": {"doubts": ["An approximate top stands in for its transition state, so its rate is rough.", "Its top is a saddle that a separate search of ours found, and wasn't converged again here."]}}, "other_reactions": [{"equation": "MoO₂Cl₂ → MoO₂Cl* + Cl*", "doubts": ["Some of these results are doubtful; see the notes after them."], "r²SCAN+rVV10": {"reaction_energy_eV": -1.87}, "notes_on_the_results": {"doubts": ["At 400 °C its product mostly falls back.", "One of its bonds parts where no saddle was located, so its saddle is that of another stage.", "Its saddle is very loose, or another motion's."]}}, {"equation": "O–H* + MoO₂Cl₂ → O–MoOCl₂(OH)*", "doubts": ["Some of these results are doubtful; see the notes after them."], "r²SCAN+rVV10": {"reaction_energy_eV": -1.96}, "notes_on_the_results": {"doubts": ["At 400 °C its product mostly falls back.", "Its reaction energy is that of a lower form of the product, to which no way was calculated."]}}], "notes_on_the_results": {"doubts": ["D3's coefficients for Mo switch near these structures, by a step of about 0.09 eV for each such atom, so HSE06-D3(BJ)'s values are less sure."]}}}, "inhibitor_on_the_clean_surfaces": {"Pt(111)": {"cell": "1.07 nm², 64 atoms before the gas, 3×3 k-points and 570 eV", "doubts": ["Some of these results are doubtful; see the notes after them."], "whole_molecule": {"held_by": "1 bond between its O and the face's Pt", "shortest_distances_Å": {"its O to the face's Pt": 2.16}, "its_most_stretched_bond": "O–H, by 3%", "bader_charge_of_the_bound_molecule_e": 0.08, "binding_energy_eV": {"r²SCAN+rVV10": -0.87, "rev-vdW-DF2": -0.65, "optB88-vdW": -0.69, "spread": "0.22 eV (25%)"}, "vibrations": "calculated", "desorption": {"log10_prefactor_per_second_at_400_C": 16.2, "log10_rate_constant_per_second": {"r²SCAN+rVV10": [8.8, 10.5, 11.5], "rev-vdW-DF2": [10.9, 12.1, 12.8], "optB88-vdW": [10.5, 11.8, 12.6], "spread": [2.1, 1.6, 1.3]}}}, "fastest_reaction_by_r²SCAN+rVV10_at_400_C": {"equation": "AcOH → OAc* + H*, by O–H scission", "doubts": ["Some of these results are doubtful; see the notes after them."], "sort": "scission of its O–H bond", "lengths_at_its_top_Å": {"O–H, parting": 1.56}, "bader_charge_of_the_gas's_atoms_at_its_end_e": -0.41, "reaction_energy_eV": {"r²SCAN+rVV10": -0.97, "rev-vdW-DF2": -0.61, "optB88-vdW": -0.66, "spread": "0.36 eV (37%)"}, "vibrations": "calculated", "log10_prefactor_per_second_at_400_C": 12.5, "notes_on_the_results": {"doubts": ["By r²SCAN+rVV10 at 400 °C its H could return within a second, so its rate holds only if that H is carried off."]}}, "other_reactions": [{"equation": "AcOH → C₂H₃O₂* + H*, by C–H scission", "doubts": ["Some of these results are doubtful; see the notes after them."], "r²SCAN+rVV10": {"reaction_energy_eV": -0.94}, "notes_on_the_results": {"doubts": ["Its reaction energy is that of a lower form of the product, to which no way was calculated."]}}], "notes_on_the_results": {"doubts": ["The program warned of the electronic state or energy of the bound molecule (unconfirmed nonmagnetic state)."]}}, "HfO₂": {"cell": "1.19 nm², 105 atoms before the gas, 1×1 k-points and 540 eV", "whole_molecule": {"held_by": "1 bond between its O and the face's Hf and 1 hydrogen bond between its H and the face's O", "shortest_distances_Å": {"its O to the face's Hf": 2.34, "its H to the face's O": 1.51}, "its_most_stretched_bond": "O–H, by 7%", "bader_charge_of_the_bound_molecule_e": -0.03, "binding_energy_eV": {"r²SCAN+rVV10": -1.33, "rev-vdW-DF2": -1.14, "optB88-vdW": -1.29, "HSE06-D3(BJ)": -1.31, "ωB97M-V": -1.31, "spread": "0.19 eV (14%)"}, "vibrations": "calculated", "desorption": {"log10_prefactor_per_second_at_400_C": 17.3, "log10_rate_constant_per_second": {"r²SCAN+rVV10": [8.1, 9.7], "rev-vdW-DF2": [7.2, 9.5, 10.9], "optB88-vdW": [5.8, 8.4, 10.0], "HSE06-D3(BJ)": [5.6, 8.3, 9.9], "ωB97M-V": [5.6, 8.2, 9.8]}}}, "fastest_reaction_by_r²SCAN+rVV10_at_400_C": {"equation": "OH* + AcOH → OAc* + H₂O", "sort": "condensation of its O–H with the face's O–H group", "lengths_at_its_top_Å": {"O–H, parting": 1.2, "H–O, forming": 1.23, "Hf–O, forming": 2.49}, "reaction_energy_with_the_by_product_in_the_gas_eV": {"r²SCAN+rVV10": -0.66, "rev-vdW-DF2": -0.55, "optB88-vdW": -0.63, "HSE06-D3(BJ)": -0.63, "ωB97M-V": -0.67, "spread": "0.12 eV (18%)"}, "desorption_barrier_of_the_by_product_eV": {"r²SCAN+rVV10": 0.53, "rev-vdW-DF2": 0.41, "optB88-vdW": 0.46, "HSE06-D3(BJ)": 0.51, "ωB97M-V": 0.46, "spread": "0.12 eV (23%)"}, "vibrations": "calculated and estimated", "log10_prefactor_per_second_at_400_C": 13.2}, "other_reactions": [{"equation": "AcOH → OAc* + H*, by O–H scission", "r²SCAN+rVV10": {"reaction_energy_eV": -1.57}, "notes_on_the_results": {"doubts": ["No barrier was found.", "At 400 °C its product mostly falls back."]}}]}}, "inhibitor_layers": {"Pt(111)": {"form": "a layer of C₂H₃O₂ from AcOH, held by O–Pt bonds (AcOH → C₂H₃O₂* + ½ H₂)", "molecules_in_the_cell": 12, "molecules_per_nm2": 7.2, "height_Å": 4.6, "bonds_to_the_face": {"O–Pt": {"for_each_molecule": 2.0, "mean_Å": 2.1}}, "share_of_the_face_hidden_from_above": 0.98, "widest_opening_from_above_Å": 0.6, "widest_opening_with_one_missing_Å": 2.5, "energy_of_adding_the_first_eV": {"r²SCAN+rVV10": -0.52, "rev-vdW-DF2": -0.28, "optB88-vdW": -0.34, "spread": "0.24 eV (46%)"}, "loss_by_heat": {"equation": "C₂H₃O₂* → CH₃* + CO₂", "doubts": ["An acid's layer on a metal may also decompose by C–H scission, which wasn't searched, and so may go far sooner than this.", "Some of these results are doubtful; see the notes after them."], "reaction_energy_with_the_by_product_in_the_gas_eV": {"r²SCAN+rVV10": 0.66, "rev-vdW-DF2": 0.43, "optB88-vdW": 0.49, "spread": "0.23 eV (35%)"}, "vibrations": "calculated", "log10_rate_per_molecule_per_second": {"r²SCAN+rVV10": [-10.2, -4.9, -1.6], "rev-vdW-DF2": [-9.4, -4.3, -1.1], "optB88-vdW": [-10.0, -4.8, -1.4], "spread": [0.8, 0.6, 0.5]}, "notes_on_the_results": {"doubts": ["A stretch of its way has no located saddle, and a higher one may lie there."]}}}, "HfO₂": {"height_Å": 2.2, "bonds_to_the_face": {"C–Hf": {"for_each_molecule": 0.2, "mean_Å": 2.74}, "O–Hf": {"for_each_molecule": 2.4, "mean_Å": 2.26}}, "share_of_the_face_hidden_from_above": 0.95, "widest_opening_with_one_missing_Å": 1.4, "energy_of_adding_the_first_eV": {"r²SCAN+rVV10": -0.66, "rev-vdW-DF2": -0.55, "optB88-vdW": -0.63, "HSE06-D3(BJ)": -0.63, "ωB97M-V": -0.67, "spread": "0.12 eV (18%)"}, "loss_by_H₂": {"equation": "C₂H₃O₂* + H₂ → AcOH + H*", "doubts": ["Its top is the highest structure on the lowest way through all that DFT's search calculated, and may be no true saddle.", "Where a top has no imaginary vibration, its softest one is taken as the reaction's.", "Some of these results are doubtful; see the notes after them."], "reaction_energy_with_the_by_product_in_the_gas_eV": {"r²SCAN+rVV10": 2.56, "rev-vdW-DF2": 2.29, "optB88-vdW": 2.53, "HSE06-D3(BJ)": 2.25, "ωB97M-V": 2.61, "spread": "0.36 eV (14%)"}, "vibrations": "calculated", "log10_rate_per_molecule_per_second": {"r²SCAN+rVV10": [-16.4, -11.7, -8.8], "rev-vdW-DF2": [-15.3, -11.0, -8.2], "optB88-vdW": [-16.0, -11.3, -8.5], "HSE06-D3(BJ)": [-14.5, -10.4, -7.7], "ωB97M-V": [-17.2, -12.4, -9.4], "spread": [2.7, 2.0, 1.7]}, "notes_on_the_results": {"doubts": ["An approximate top stands in for its transition state, so its rate is rough.", "Its top has no imaginary vibration among the atoms that were moved, so it's very flat, or needs more of the face to move.", "The layer is crowded, in that its weakest molecule gains 0.8 eV less than a lone one in r²SCAN+rVV10. Any one molecule's loss can relieve that, so a fast loss may only thin the layer.", "Some states of C₂H₃O₂* + H₂ → AcOH + H* were found at another of the layer's molecules than its first path, so the atoms that are listed for those may be a bystander's."]}}, "notes_on_the_results": {"doubts": ["At 200 °C, with the inhibitor at 100 Pa and what it gives off at 0.1 Pa, this layer's free energy is about 0.3 eV a cell above that of a layer of 7 molecules, by r²SCAN+rVV10 and a lone molecule's thermal terms. So it would fill only with more of the inhibitor, or less of that gas."]}}}, "precursor_on_a_full_layer": {"Pt(111)": {"note": "These take the layer as given, though r²SCAN+rVV10 doesn't show it to stay at 400 or 550 °C.", "cell": "1.67 nm², with 184 atoms in the slab and its layer, 2×2 k-points and a cutoff of 570 eV", "whole_molecule": {"held_by": "no bond or hydrogen bond, going by distances", "shortest_distances_Å": {"its Mo to an inhibitor's H": 3.3}, "height_of_its_Mo_above_the_undisturbed_layer's_highest_heavy_atom_Å": 3.3, "bader_charge_of_the_bound_molecule_e": -0.38, "binding_energy_eV": {"r²SCAN+rVV10": -0.61, "rev-vdW-DF2": -0.51, "optB88-vdW": -0.64, "spread": "0.13 eV (21%)"}, "vibrations": "estimated", "desorption": {"log10_prefactor_per_second_at_400_C": 16.4, "log10_rate_constant_per_second": {"r²SCAN+rVV10": [11.9, 12.9, "at once"], "rev-vdW-DF2": [12.9, "at once", "at once"], "optB88-vdW": [11.7, 12.7, "at once"], "spread": [1.2, null, null]}}}, "other_reactions": [{"equation": "[C₂H₃O₂]* + MoO₂Cl₂ → Cl* + [C₂H₃O₂]MoO₂Cl*, where the inhibitor's group is in square brackets", "doubts": ["Some of these results are doubtful; see the notes after them."], "notes_on_the_results": {"doubts": ["At 400 °C its product mostly falls back.", "Its product is a neutral MoC₂H₃O₄Cl with no bond to the face or the layer, which could desorb. That wasn't calculated, so its rate isn't that of anything's staying, and leaves out any escape before that product falls back."]}}]}, "HfO₂": {"cell": "1.19 nm², with 145 atoms in the slab and its layer, 1×1 k-points and a cutoff of 540 eV", "whole_molecule": {"held_by": "bonding of its Mo to an inhibitor's O", "shortest_distances_Å": {"its Mo to an inhibitor's O": 2.16}, "height_of_its_Mo_above_the_undisturbed_layer's_highest_heavy_atom_Å": 0.4, "bader_charge_of_the_bound_molecule_e": -0.16, "binding_energy_eV": {"r²SCAN+rVV10": -1.1, "rev-vdW-DF2": -0.92, "optB88-vdW": -1.08, "HSE06-D3(BJ)": -1.15, "ωB97M-V": -1.11, "spread": "0.23 eV (21%)"}, "vibrations": "estimated", "desorption": {"log10_prefactor_per_second_at_400_C": 17.9, "log10_rate_constant_per_second": {"r²SCAN+rVV10": [7.9, 10.2, 11.6], "rev-vdW-DF2": [9.6, 11.5, 12.6], "optB88-vdW": [8.0, 10.3, 11.6], "HSE06-D3(BJ)": [7.4, 9.8, 11.3], "ωB97M-V": [7.8, 10.1, 11.5], "spread": [2.2, 1.7, 1.3]}}}, "reactions": "The layer leaves no site for exchange of its Cl with the face's O–H. The clean face's reaction O–H* + MoO₂Cl₂ → O–MoOCl₂(OH)* wasn't searched here. The products of scission of its Mo–Cl bond didn't keep their bonds as DFT relaxed them. The products of an attack at the O that anchors the inhibitor, with a ligand going to the face's Hf didn't keep their bonds as DFT relaxed them."}}, "precursor_on_a_layer_with_one_molecule_missing": {"Pt(111)": {"note": "These take the layer as given, though r²SCAN+rVV10 doesn't show it to stay at 400 or 550 °C.", "cell": "1.67 nm², with 177 atoms in the slab and its layer, 2×2 k-points and a cutoff of 570 eV", "not_searched": ["The products of an attack at the O that anchors the inhibitor, with a ligand going to the face's Pt didn't keep their bonds as DFT relaxed them."], "whole_molecule": {"held_by": "no bond or hydrogen bond, going by distances", "shortest_distances_Å": {"its Mo to an inhibitor's H": 3.14}, "height_of_its_Mo_above_the_undisturbed_layer's_highest_heavy_atom_Å": 1.8, "bader_charge_of_the_bound_molecule_e": -0.27, "binding_energy_eV": {"r²SCAN+rVV10": -0.75, "rev-vdW-DF2": -0.59, "optB88-vdW": -0.81, "spread": "0.22 eV (29%)"}, "vibrations": "estimated", "desorption": {"log10_prefactor_per_second_at_400_C": 16.4, "log10_rate_constant_per_second": {"r²SCAN+rVV10": [10.6, 11.9, 12.7], "rev-vdW-DF2": [12.1, 13.1, "at once"], "optB88-vdW": [10.0, 11.5, 12.4], "spread": [2.1, 1.6, null]}}}}}, "comparison": {"about": "These are calculated steps on ideal slabs, and no forecast of whether or where a film grows, even where the methods agree. A rule that we built on such steps called 22 of 50 published cases of selective deposition rightly (44%), where always saying “no selectivity” gets 25. What follows comes from the same states as the rates above. The precursor's uptake is how often an empty site gains it for at least a second. Where the bound molecule stays that long, every collision is assumed to count, less any that a calculated saddle before that state turns back. Otherwise it's the collisions times the chance of its likeliest reaction that leaves its central atom there. It has a range where a product can fall back or carry that atom off, or where the whole molecule, if it ignored its neighbours, would fill most sites but leaves within a second, as the further step that uses that state up takes a second or no time. Where r²SCAN+rVV10 has a by-product leave within that second, its calculated exit is the further step, and gives no range. By our own criterion the inhibitor stays where a lone molecule takes the layer's form within 100 s at 100 Pa, and then can't return to the gas within a second. A form that loses an H to a metal, or an acidic one to a bare metallic nitride's N or a metal's adsorbed O (whose hop to the metal is assumed), stays instead unless it's over 0.2 eV uphill in free energy, with that H adsorbed or gone as H₂ at 0.1 Pa, and always where we lack the H's energy. The layer is then taken to be complete, unless heat removes one of its molecules, or takes one over the top of a scission on a metal (other than a β hydrogen's), within a second, which may only thin it, and the precursor then has no rate. Nor has it where a form that wouldn't last crosses such a top, or loses one of two fragments other than H, sooner than it returns to the gas. Otherwise, where no form stays the surface is taken to be clean, though a few molecules may still break there, and where only another form does, whose layer wasn't calculated, the precursor has no rate. A layer is full by our own cut-off on what a further molecule gains, and a missing molecule's site is as it was before the inhibitor came. Further bonds, cross-links and reactions of a molecule's leftover ligands are left out, and only a few sorts of loss were searched. A form that has given off a by-product is assumed not to return, though on a hydroxylated oxide it might, by taking a neighbouring OH's proton.", "the_inhibitor's_fate": {"Pt(111)": {"note": "These leave out a possible way of decomposing, which wasn't searched.", "r²SCAN+rVV10": ["stays only if its by-product can't return", "doesn't stay", "doesn't stay"], "rev-vdW-DF2": ["doesn't stay", "doesn't stay", "doesn't stay"], "optB88-vdW": ["doesn't stay", "doesn't stay", "doesn't stay"]}, "HfO₂": {"note": "These leave out its decomposition, which has no calculated rate.", "r²SCAN+rVV10": ["stays but may not fill its layer", "stays but may not fill its layer", "stays but may not fill its layer"], "rev-vdW-DF2": ["stays but may not fill its layer", "stays but may not fill its layer", "stays but may not fill its layer"], "optB88-vdW": ["stays", "stays", "stays"], "HSE06-D3(BJ)": ["stays but may not fill its layer", "stays but may not fill its layer", "stays"], "ωB97M-V": ["stays but may not fill its layer", "stays", "stays"]}}, "log10_of_the_precursor's_uptake_on_Pt(111)_over_that_on_HfO₂": {"without the inhibitor": {"r²SCAN+rVV10": [-0.2, "-3.6 to 0.0", "-6.0 to 0.0"], "rev-vdW-DF2": ["-5.3 to 0.0", "-7.9 to 0.0", "-9.4 to 0.1"], "optB88-vdW": ["-5.6 to 0.0", "-8.1 to 0.0", "-9.7 to 0.0"], "spread": [4.5, 3.7]}}, "at_400_C": {"the inhibitor": "By r²SCAN+rVV10, on Pt(111) the inhibitor doesn't stay, and on HfO₂ it stays but may not fill its layer. On HfO₂ the full layer's free energy is about 0.3 eV a cell above that of 7 of its 8 molecules, with its by-product at 0.1 Pa, so it may not fill. On HfO₂ no rate is given for the layer's loss by heat.", "without the inhibitor": "By r²SCAN+rVV10, on Pt(111) the precursor is taken up by reacting (MoO₂Cl₂ → MoO₂Cl* + Cl*), at about 10^1 s⁻¹, or at about 10^4 s⁻¹ if that product, which can fall back, is used up at once. On Pt(111) part of that reaction's way has no calculated top, so the rate may be too high. On Pt(111) that reaction may have an easier way than the one that is given, so the rate may be too low. On HfO₂ the precursor is taken up by reacting (O–H* + MoO₂Cl₂ → O–MoO₂Cl* + HCl), at very roughly 10^4 s⁻¹. On HfO₂ the top is approximate, so the rate is rough. Its calculated uptake is left undecided between the two by all 3 methods. It's over 1 s⁻¹ on both by r²SCAN+rVV10."}}}